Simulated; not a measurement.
{"formula": "Ni2SbTe", "space_group": "P-3m1", "property": "Mössbauer parameters", "of": {"nucleus": "121Sb"}, "method": {"name": "r²SCAN+rVV10", "program": "dft", "known_error": "In our tests its isomer shifts missed 16 measured ones by 0.5 mm/s on average, and its quadrupole couplings missed 83 measured ones of various elements, three of them Sb's, by 10% in the median."}, "notes": ["The parameters are for atoms at rest. Velocities are for the γ ray of 37.13 keV. The coupling is eQVzz, for the ground level's tabulated quadrupole moment Q of −543 mb (Stone, IAEA, INDC(NDS)-0833, 2021).", "The isomer shift is against InSb, from the density at the nucleus by a straight line that is fitted to the measured shifts of 16 sites. In our tests that line put InSb itself at +0.47 mm/s, and not at zero. How well it ranks similar crystals hasn't been tested.", "Spin–orbit coupling is left out, which can move the gradients at and beside Sb and Te. In our tests it moved some heavy elements' by next to nothing, and Bi's in Bi₂Se₃ by over half."], "caution": "The crystal's structure or ground state is in some doubt; see the notes after the results.", "values": {"sites": {"Sb": {"isomer_shift_mm_per_s": 0.16, "quadrupole_coupling_mm_per_s": -5.61, "Vzz_1e21_V_per_m2": 12.8, "asymmetry": 0, "Vzz_axis": "along c"}}}, "structure": {"cell": {"a": 3.803, "c": 12.106}, "sites": [["Ni", "2d", "1/3", "2/3", 0.0459], ["Ni", "2d", "1/3", "2/3", 0.2624], ["Sb", "2c", 0, 0, 0.1421], ["Te", "2d", "1/3", "2/3", 0.6329]], "relaxed_in": "r²SCAN+rVV10", "starting_structure": "a calculated one from the Alexandria database"}, "ground_state": {"method": "r²SCAN+rVV10", "program": "dft", "energy_above_hull_meV_per_atom": 95, "magnetic_order": "none"}, "notes_on_the_results": {"notes": ["By Löwdin's projections, Sb's valence shell holds 1.72 s and 3.47 p electrons, of which the p orbital along the axis of Vzz holds 1.10 electrons, and the two across it 1.19 each on average. These counts move charge from anions to cations, so they compare only between sites with like neighbours, and to about 0.03 electron. In our tests an imbalance of under 0.2 electron followed the gradient poorly. In a few test crystals an s electron was worth about −19 mm/s of shift, and a p electron +1.", "The remaining notes are on the crystal's structure and ground state.", "Another structure of this formula, one from the Materials Project in space group P-6m2, lies 62 meV per atom below the crystal."]}, "run_times": {"this_property": ["r²SCAN+rVV10 single point with electric field gradients, 2 runs (8 atoms): 22 s (1,734 k-points) and 43 s (3,388 k-points) on 16 vCPUs (Intel Xeon).", "r²SCAN+rVV10 single point (8 atoms, 676 k-points): 48 s on 4 vCPUs (Intel Xeon).", "Together these used 21 vCPU-minutes."]}}